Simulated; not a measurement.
{"formula": "Cs3Ca2CdBr9", "space_group": "P-3m1", "property": "relaxed structure and formation energy", "method": {"name": "r²SCAN+rVV10", "program": "dft"}, "notes": ["A learned potential took the relaxation's first steps, and DFT finished it. No distortion of lower symmetry was looked for, except any that an order of spins or orbitals brings, so the crystal may be unstable against one.", "The hull is built from a list of measured and predicted phases of these elements, in the same method. Most of those were relaxed by a learned potential and then loosely by DFT, which in a few left the potential's cell as it was.", "A label such as Cs1 counts that element's sites, in the structure's order.", "The formation energy is relative to bcc Cs, fcc Ca, hcp Cd and solid Br₂.", "Our list of phases has no other structure of this formula, so none was compared.", "The gap of a halide in r²SCAN+rVV10 is typically 25 to 35% too narrow, by our tests."], "values": {"formation_energy_eV_per_atom": -1.994, "energy_above_hull_meV_per_atom": 9, "cohesive_energy_eV_per_atom": 3.42, "band_gap_eV": 3.96, "gap_is_direct": false, "least_direct_gap_eV": 4.11, "density_g_per_cm3": 4.13, "volume_Å3_per_atom": 35.15, "magnetic_order": "none", "dimensions_of_bonding": 3, "is_polar": false, "nearest_neighbours_Å": {"Cd–Br": 2.75, "Ca–Br": 2.82, "Cs–Br": 3.95}, "neighbours": {"Cs1": "12 Br (6 at 3.96 and 6 at 3.97 Å) [CsBr₁₂ cuboctahedron]", "Cs2": "12 Br (3 at 3.95, 6 at 3.96 and 3 at 3.97 Å) [CsBr₁₂ cuboctahedron]", "Ca": "6 Br (3 at 2.82 and 3 at 2.83 Å) [CaBr₆ octahedron]", "Cd": "6 Br at 2.75 Å [CdBr₆ octahedron]", "Br1": "2 Ca at 2.82 Å (180° apart) and 4 Cs (2 at 3.96 and 2 at 3.97 Å)", "Br2": "1 Cd at 2.75 Å, 1 Ca at 2.83 Å and 4 Cs (1 at 3.95, 2 at 3.96 and 1 at 3.97 Å)"}, "lowest_mixture_of_other_formulas": [{"formula": "CsCaBr3", "space_group": "I4/mcm", "share_of_atoms": 0.667, "formation_energy_eV_per_atom": -2.256, "structure_is_by_analogy": true}, {"formula": "CsCdBr3", "space_group": "P6_3/mmc", "share_of_atoms": 0.333, "formation_energy_eV_per_atom": -1.498, "structure_is_from": "the Materials Project"}], "energy_above_that_mixture_meV_per_atom": 9}, "structure": {"cell": {"a": 7.921, "c": 9.703}, "sites": [["Cs", "1a", 0, 0, 0], ["Cs", "2d", "1/3", "2/3", 0.3347], ["Ca", "2d", "1/3", "2/3", 0.8295], ["Cd", "1b", 0, 0, 0.5], ["Br", "3e", 0.5, 0, 0], ["Br", "6i", 0.1636, 0.8364, 0.663]], "relaxed_in": "r²SCAN+rVV10", "before_relaxation": {"source": "a calculated one from the Alexandria database", "space_group": "P-3m1", "cell": {"a": 8.08, "c": 9.907}, "sites": [["Cs", "1a", 0, 0, 0], ["Cs", "2d", "1/3", "2/3", 0.3358], ["Ca", "2d", "1/3", "2/3", 0.8307], ["Cd", "1b", 0, 0, 0.5], ["Br", "3e", 0.5, 0, 0], ["Br", "6i", 0.1639, 0.8361, 0.6633]]}}, "notes_on_the_results": {"notes": ["Through its 6 Br, Ca shares corners with 3 Ca (Ca–Br–Ca 180°) and 3 Cd. Through its 6 Br, Cd shares corners with 6 Ca. That count leaves out Cs.", "No moments survive from a start with parallel spins.", "The band gap is indirect, from A to Γ. The least direct gap lies at a point near k = (0, 0, 0.07). Here k is in the reciprocal axes of the conventional cell."], "on_the_method": {"known_error": "On compounds with a large volume per atom in our tests, it missed measured formation enthalpies by 0.06 eV per atom and volumes by 1.7% on average. Its competing phases and elements may have used any of our builds. Put on one zero, their energies agreed within 0.13 meV per atom in nine of ten, but about one magnetic run in fifty ended in another state."}}, "run_times": {"relaxation_and_ground_state": ["The learned potential PET-MAD, first guess at the structure, which DFT may not use (15 atoms): 16 s on 4 vCPUs (AMD EPYC).", "r²SCAN+rVV10 single point (15 atoms, 18 k-points, spin-polarised): 25 s on 4 vCPUs (Intel Xeon).", "r²SCAN+rVV10 relaxation (15 atoms, 18 k-points, 6 steps): 41 s on 4 vCPUs (Intel Xeon).", "r²SCAN+rVV10 relaxation (15 atoms, 100 k-points, 2 steps): 7 s on 16 vCPUs (Intel Xeon).", "r²SCAN+rVV10 single point with band energies, 2 runs (15 atoms, 18 k-points): 14 s (bands at 32 k-points) and 19 s (bands at 44 k-points) on 16 vCPUs (Intel Xeon).", "r²SCAN+rVV10 single point with band energies (15 atoms, 18 k-points, bands at 6 k-points): 18 s on 4 vCPUs (Intel Xeon).", "Together these used 17 vCPU-minutes."]}}